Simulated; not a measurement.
{"formula": "LiBr", "space_group": "Fm-3m", "property": "relaxed structure and ground state", "method": {"name": "PBE0", "program": "dft", "in_general": "The crystal is relaxed with density functional theory in a plane-wave PAW code, using PBE0, a hybrid functional with a quarter of exact exchange, with spin. DFT starts from a learned potential's guess (PET-MAD or PET-OMat) where that lies near the starting structure, and from the starting structure too where the guess goes far. A few collinear magnetic orders are tried wherever a moment survives, and the relaxation keeps the starting symmetry unless such an order lowers it. All this is at 0 K, for perfectly ordered crystals, without zero-point energy, spin–orbit coupling, a Hubbard U or long-range dispersion forces. Here r²SCAN relaxes each crystal first and searches its magnetic orders. PBE0 then relaxes it again on a coarser k-mesh, and its energy is corrected to the usual mesh by the change that r²SCAN shows between the two. In HSE06, where we tested it, that leaves an error of about 2 meV per atom in an insulator, and up to 20 in a metal. Where both functionals give a crystal no moments and a gap of over 0.15 eV, and r²SCAN shows that the coarser mesh displaces its structure, that is corrected in the same way."}, "structure": {"cell": {"a": 5.481}, "sites": [["Li", "4a", 0, 0, 0], ["Br", "4b", 0.5, 0.5, 0.5]], "relaxed_in": "PBE0", "starting_structure": "a measured one from the Crystallography Open Database", "before_relaxation": {"space_group": "Fm-3m", "cell": {"a": 5.501}, "sites": [["Li", "4a", 0, 0, 0], ["Br", "4b", 0.5, 0.5, 0.5]]}}, "values": {"volume_Å3_per_atom": 20.58, "density_g_per_cm3": 3.5, "formation_energy_eV_per_atom": -1.686, "band_gap_eV": 6.9, "least_direct_gap_eV": 6.9, "magnetic_order": "none"}, "measured": ["Measured at an unlisted temperature: a = 5.501 Å (Wyckoff, Crystal Structures, volume 1, 1963; COD 9008664). The relaxed volume is 1.1% smaller."], "notes_on_the_results": {"notes": ["Relaxed LiBr: space group Fm-3m, 2 atoms in the primitive cell, 20.58 Å³ per atom, 3.50 g/cm³", "Neighbours: Li has 6 Br at 2.74 Å [LiBr₆ octahedron]. Br has 6 Li at 2.74 Å. The shortest Li–Li distance is 3.88 Å.", "Formation energy: −1.686 eV per atom, from bcc Li (space group Im-3m) and solid Br₂ (space group Cmce).", "Magnetism: no moments.", "r²SCAN had relaxed the crystal to 20.58 Å³ per atom.", "Band gap (PBE0): 6.90 eV, direct, at Γ. The valence bands are as high at a point near k = (0.13, 0.13, 0), to within 0.01 eV. On this structure r²SCAN's gap is 5.87 eV, and direct. Here k is in the reciprocal axes of the conventional cell."]}, "run_times": {"this_calculation": ["r²SCAN single point, 4 runs (2 atoms): from 1 s (6×6×6 k-mesh, spin-polarised) to 1 s (4×4×4 k-mesh) on 4 vCPUs (Intel Xeon), summing to 4 s.", "r²SCAN relaxation (2 atoms, 6×6×6 k-mesh, 3 steps): 2 s on 4 vCPUs (Intel Xeon 6975P-C).", "PBE0 relaxation (2 atoms, 4×4×4 k-mesh, 2 steps): 3 s on 16 vCPUs (Intel Xeon).", "r²SCAN single point with band energies, 2 runs (2 atoms, 6×6×6 k-mesh): 1 s (bands at 69 k-points) and 1 s (bands at 9 k-points) on 4 vCPUs (Intel Xeon 6975P-C).", "PBE0 single point with band energies (2 atoms, 5×5×5 k-mesh, bands at 1 k-point): 3 s on 16 vCPUs (Intel Xeon).", "Together these used 2.1 vCPU-minutes."]}}